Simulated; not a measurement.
{"formula": "Li2RhPtCd2In2", "space_group": "P-4m2", "property": "orbital make-up of the electronic states", "method": {"name": "r²SCAN, with Löwdin's projections of the states", "program": "our DFT code", "known_error": "In our tests on 61 crystals, our DFT code and VASP agreed within 0.05 eV on a centre and 1 point on a share nine times in ten, but another choice of orbitals often changes a share by 10 to 60% of itself, and typically moves a centre by 0.1 eV, or by 0.3 for an early metal's d and 0.7 for a metal's p."}, "notes": ["Our DFT code projects the states on free atoms' orbitals, made orthogonal by Löwdin's method, and our own script averages over energy, so counts and shares are approximate.", "A shell's centre is the mean energy of the middle 80% of its filled states, over all its element's atoms, and its marks are the means around their 10% and 90% points. Its count includes its share of the bonds, so a formally empty shell has one too.", "In our tests against measurement (in arXiv:1505.05245 and arXiv:2007.11150), r²SCAN put the d states of Zn and Cd 1.6 to 3.2 eV too high.", "Energies are from the Fermi level, and states are counted down to −12 eV, or −17 for Cd 4d, In 5s and In 5p. A shell may have gaps between its marks, so its centre is a mean and needn't be a level. Weight in a distant band can pull a mark far out, and the centre too.", "Densities of states are of both spins, and are converged to about 5%, except beside narrow peaks and in dips. Those at the Fermi level are averaged over about 0.1 eV, so beside a steep edge they take in its tail.", "The rest of the states lies in shells that aren't named, such as most elements' outer s, or in no orbital, as between the atoms. Most metals' empty p shells aren't projected on, so their neighbours' counts and shares take in part of that weight.", "These states are calculated without spin–orbit coupling, which would split In 5p and Pt 5d."], "structure": {"cell": {"a": 4.555, "c": 6.548}, "sites": [["Li", "1a", 0, 0, 0], ["Li", "1c", 0.5, 0.5, 0.5], ["Rh", "1b", 0.5, 0.5, 0], ["Pt", "1d", 0, 0, 0.5], ["Cd", "2g", 0, 0.5, 0.2464], ["In", "2g", 0, 0.5, 0.7561]], "relaxed_in": "r²SCAN", "starting_structure": "a calculated one from the Open Quantum Materials Database"}, "values": {"filled_shells": {"Rh 4d": {"electrons_per_atom": 8.7, "centre_eV": -2.06, "lower_mark_eV": -3.6, "upper_mark_eV": -0.9}, "Pt 5d": {"electrons_per_atom": 9.2, "centre_eV": -3.24, "lower_mark_eV": -4.6, "upper_mark_eV": -1.9}, "Cd 4d": {"electrons_per_atom": 10.0, "centre_eV": -9.12, "lower_mark_eV": -9.3, "upper_mark_eV": -8.9}, "In 5s": {"electrons_per_atom": 1.3, "centre_eV": -6.08, "lower_mark_eV": -8.7, "upper_mark_eV": -2.3}, "In 5p": {"electrons_per_atom": 2.7, "centre_eV": -2.98, "lower_mark_eV": -6.3, "upper_mark_eV": -0.5}}, "states_at_the_fermi_level_per_eV_per_atom": 0.33, "mean_states_per_eV_per_atom_in_ranges_from_the_fermi_level": {"−1.5 to 0 eV": 0.39, "−0.3 to 0 eV": 0.36, "0 to 0.3 eV": 0.32, "0 to 1.5 eV": 0.27}, "shares_at_the_fermi_level_percent": {"In 5p": 41, "Rh 4d": 23, "Pt 5d": 9, "In 5s": 5, "Cd 4d": 1, "the rest": 22}, "states_at_the_fermi_level_per_eV_per_atom_of_its_element": {"Rh 4d": 0.6, "Pt 5d": 0.23, "Cd 4d": 0.012, "In 5s": 0.065, "In 5p": 0.54}}, "ground_state": {"method": "r²SCAN", "program": "our DFT code", "energy_above_hull_meV_per_atom": 2, "magnetic_order": "none"}, "notes_on_the_results": {"notes": ["Within 1.5 eV of the Fermi level the density of states, per eV and atom and averaged over about 0.1 eV, is highest (0.62) at the lower end of that range. Within 1.5 eV of the Fermi level it is lowest (0.20) at the upper end of that range."]}, "run_times": {"this_property": ["Our DFT code, r²SCAN single point with density of states (8 atoms, 384 k-points, 2,250-point k-mesh for the density of states): 54 s on 16 vCPUs (Intel Xeon)."]}}